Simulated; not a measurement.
{"formula": "KI2Br6", "space_group": "C2/c", "property": "electric field gradients and quadrupole couplings", "method": {"name": "r²SCAN+rVV10", "program": "dft", "known_error": "In our tests on 74 crystals, 83 quadrupole couplings of various elements lay typically 10% from the measured ones, and within 25% four times in five, though small ones can be far off."}, "notes": ["The gradients are for atoms at rest. Vzz is the tensor's principal value of largest size. A coupling is the size of eQVzz/h, for the isotope's tabulated quadrupole moment Q (Stone, IAEA, INDC(NDS)-0833, 2021). A site's number counts its element's sites in the structure's order.", "Spin–orbit coupling is left out, which can move the gradients at and beside I. In our tests it moved some heavy elements' by next to nothing, and Bi's in Bi₂Se₃ by over half."], "caution": "Some of these results are doubtful; see the notes after them.", "values": {"sites": {"K": {"Vzz_1e21_V_per_m2": -0.7, "asymmetry": 0.42, "isotope": "39K", "quadrupole_coupling_size_MHz": 1.02, "highest_NQR_line_MHz": 0.522}, "I": {"Vzz_1e21_V_per_m2": 123, "asymmetry": 0.98, "isotope": "127I", "quadrupole_coupling_size_MHz": 2042, "highest_NQR_line_MHz": 542}, "Br1": {"Vzz_1e21_V_per_m2": -35.2, "asymmetry": 0.99, "isotope": "79Br", "quadrupole_coupling_size_MHz": 262, "highest_NQR_line_MHz": 151}, "Br2": {"Vzz_1e21_V_per_m2": 81.3, "asymmetry": 0.13, "Vzz_axis": "towards a neighbouring Br", "isotope": "79Br", "quadrupole_coupling_size_MHz": 607, "highest_NQR_line_MHz": 304}, "Br3": {"Vzz_1e21_V_per_m2": 53.3, "asymmetry": 0.27, "Vzz_axis": "towards a neighbouring I", "isotope": "79Br", "quadrupole_coupling_size_MHz": 398, "highest_NQR_line_MHz": 201}}}, "structure": {"cell": {"a": 11.568, "b": 14.893, "c": 8.057, "beta": 107.62}, "sites": [["K", "4e", 0, 0.2077, 0.25], ["I", "8f", 0.1565, 0.5668, 0.1553], ["Br", "8f", -0.1136, 0.3899, 0.399], ["Br", "8f", 0.1059, -0.0226, 0.5996], ["Br", "8f", 0.3274, 0.2431, 0.3122]], "relaxed_in": "r²SCAN+rVV10", "starting_structure": "a calculated one from the Alexandria database"}, "ground_state": {"method": "r²SCAN+rVV10", "program": "dft", "energy_above_hull_meV_per_atom": 70, "magnetic_order": "none"}, "notes_on_the_results": {"notes": ["By Löwdin's projections, Br1's p orbital along the axis of Vzz holds 1.98 electrons, and the two across it 1.66 each on average; Br2's p orbital along the axis of Vzz holds 1.27 electrons, and the two across it 1.97 each on average; Br3's p orbital along the axis of Vzz holds 1.44 electrons, and the two across it 1.94 each on average. These counts move charge from anions to cations, so they compare only between sites with like neighbours, and to about 0.03 electron. In our tests such counts followed large changes of a gradient, but not always those of about 10%.", "At K and I, a coarser mesh of k-points may change the gradient by up to a quarter, or by 0.04 × 10²¹ V/m² where it is small.", "Where the asymmetry is near 1, Vzz's sign and axis say little.", "The remaining notes are on the crystal's structure and ground state.", "The crystal's relaxation moved far from the starting structure.", "In our runs, under 1% of the halogen-rich crystals that began from a measured structure were metals without moments. So the real crystal may distort, split its valences or take moments, and have a gap, though HSE06 seldom opened one in such a metal's own structure."]}, "run_times": {"this_property": ["r²SCAN+rVV10 single point with electric field gradients, 2 runs (18 atoms): 13 s (150 k-points) and 67 s (288 k-points) on 16 vCPUs.", "r²SCAN+rVV10 single point (18 atoms, 150 k-points): 25 s on 16 vCPUs (AMD EPYC).", "Together these used 28 vCPU-minutes."]}}